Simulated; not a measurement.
{"formula": "Li4LaAg5", "space_group": "P4/mmm", "property": "pair of antisites", "of": {"defect": "two of Ag, La and Li on each other's sites", "charge": 0}, "method": {"name": "r²SCAN supercell, relaxed in a fixed cell", "program": "dft", "known_error": "It wasn't checked against measurement; in our tests larger cells changed it by up to 0.52 eV, and may change it by more where the two atoms aren't neighbours or leave their sites."}, "notes": ["An element's sites are numbered in the order in which the structure lists them."], "structure": {"cell": {"a": 3.334, "c": 16.134}, "sites": [["Li", "2g", 0, 0, 0.2292], ["Li", "2g", 0, 0, 0.4098], ["La", "1a", 0, 0, 0], ["Ag", "1d", 0.5, 0.5, 0.5], ["Ag", "2h", 0.5, 0.5, 0.1427], ["Ag", "2h", 0.5, 0.5, 0.3204]], "relaxed_in": "r²SCAN", "starting_structure": "a calculated one from the Alexandria database"}, "values": {"energy_to_exchange_two_nearby_atoms_eV": null}, "ground_state": {"method": "r²SCAN", "program": "dft", "energy_above_hull_meV_per_atom": 48, "magnetic_order": "none"}, "notes_on_the_results": {"notes": ["Its energy isn't settled. The crystal itself has a lower form, into which the defect lets it relax. With both atoms back on their own sites, the supercell of 80 atoms relaxes to 5 meV per atom under the crystal, or 0.39 eV in all. There Ag has moved furthest, by 0.28 Å, and to within 0.1 Å the space group is Pmma. In a metal, so small a gain may come from the sampling of k-points. In a supercell of 80 atoms that repeats every 9.4 Å, the calculation gave 0.25 eV for the exchange of Ag3–Li1 (2.78 Å). The swap is set against the supercell relaxed without it, which lies 0.39 eV under the undistorted crystal. A lone swap's energy in this crystal may be very different, so nothing here counts as a value. A learned potential (PET-OMat) gave DFT its first guess."]}, "run_times": {"this_property": ["The learned potential PET-OMat, relaxations of a supercell with an antisite pair (80 atoms, 11 defect positions): 50 s on 16 vCPUs (Intel Xeon).", "r²SCAN relaxation in a fixed cell, 14 runs (80 atoms, 18 k-points): from 36 s (4 steps) to 3.5 min (6 steps) on 16 vCPUs, summing to 24 min.", "r²SCAN single point, 29 runs (80 atoms): from 60 s to 12 min (both of those: 18 k-points, spin-polarised) on 16 vCPUs, summing to 88 min.", "r²SCAN single point, 2 runs (10 atoms): 10 s (144 k-points) and 25 s (800 k-points) on 4 vCPUs (Intel Xeon).", "Together these used 30 vCPU-hours.", "Its runs, timed or not, include those on the perfect crystal."]}}